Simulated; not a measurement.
{"formula": "Sc2VMoO6", "space_group": "R3", "property": "piezoelectric response", "method": {"name": "r²SCAN+U (U = 1 eV on V and 2.7 eV on Mo), from the Berry phases and stresses of strained cells, the Born charges and the vibrations at Γ, at 0 K, with those charges from Berry phases, and with the electronic permittivity in HSE06, in its magnetic order", "program": "our DFT code", "known_error": "In our tests of r²SCAN on three crystals like wurtzite, d₃₃ was 2 to 20% from the measured one, and a soft crystal's coefficients, or those whose electrons' and atoms' parts largely cancel, can be much further off; none of those tests was on a magnet."}, "notes": ["Perturbation theory here doesn't take r²SCAN with spin, so the electronic permittivity, on which k² and g rest in part, is HSE06's. In our tests HSE06's electronic permittivity was 5% below the measured one in MnO, and 7 to 25% below PBEsol+U's in four oxides.", "The coefficients are the independent ones of one domain, in Voigt's notation, with x along a and y in the plane of a and b. e is for a held strain, and d for a free crystal. Both change sign in the inverted crystal.", "The remaining notes are on the crystal's structure and ground state.", "In r²SCAN+U, our DFT code puts Mo₂O₃, of which our lists have no measured sample, 0.2 eV per Mo below a mixture of Mo and MoO₂, with the metal at its fitted energy. VASP, whose U acts on other orbitals, puts it 0.1 eV above. So the energy of a reaction in which trivalent Mo changes its valence is unsure by a few tenths of an eV per Mo, which can bear on the energy above the hull.", "The gap in r²SCAN+U may be too narrow, but a U on Mo or W can also open a gap in a crystal that is really a metal.", "r²SCAN+U can choose the wrong magnetic order, or give one to a crystal that really has none."], "values": {"largest_longitudinal_e_C_per_m2": 0.91, "largest_longitudinal_d_pC_per_N": 6.9, "largest_shear_d_pC_per_N": 13.7, "size_of_hydrostatic_d_pC_per_N": 0.5, "largest_longitudinal_g_mV_m_per_N": 47.3, "largest_thickness_coupling_k2_percent": 1.9, "largest_shear_thickness_coupling_k2_percent": 8.0, "largest_clamped_film_e31f_C_per_m2": 1.17, "largest_harvesting_figure_GPa": 9.8, "e_C_per_m2": {"e11": -0.09, "e14": -0.12, "e15": -0.79, "e22": -0.45, "e31": -0.15, "e33": 0.4}, "d_pC_per_N": {"d11": -1.6, "d14": -2.8, "d15": -11.5, "d22": -3.3, "d31": -1.1, "d33": 2.7}, "elastic_constants_GPa": {"C11": 319, "C12": 171, "C13": 145, "C33": 267, "C44": 72.3, "C14": 0.1, "C15": -13.0}}, "structure": {"cell": {"a": 5.271, "c": 14.189}, "sites": [["Sc", "3a", 0, 0, 0], ["Sc", "3a", 0, 0, 0.499], ["V", "3a", 0, 0, 0.7058], ["Mo", "3a", 0, 0, 0.2056], ["O", "9b", -0.002, 0.7056, 0.6094], ["O", "9b", 0.033, 0.3512, 0.7732]], "relaxed_in": "r²SCAN+U (U = 1 eV on V and 2.7 eV on Mo)", "starting_structure": "a calculated one from the Alexandria database"}, "ground_state": {"method": "r²SCAN+U", "program": "our DFT code", "energy_above_hull_meV_per_atom": 32, "magnetic_order": "antiferromagnetic"}, "notes_on_the_results": {"notes": ["The longitudinal e is largest in size along (x, y, z) = (−0.06, 0.90, 0.43), at −0.91 C/m². Of that, +0.06 comes from the electrons with the atoms held, and −0.97 from the atoms' shifts.", "A plate's most nearly longitudinal thickness vibration has a coupling k² of up to 1.9%, with the plate's normal along (x, y, z) = (−0.10, 0.88, 0.46). Along it, the static permittivity with the cell held is 15.4, and the stiffness against stretching is 301 GPa. A shear thickness vibration's k² is up to 8.0%, with the normal along (x, y, z) = (0.46, 0.89, 0.03). Its motion is along (x, y, z) = (−0.47, 0.16, 0.87), with an e of 0.91 C/m² in size and a stiffness at zero field of 69.7 GPa. The static permittivity along that normal is 15.4.", "In a film that its substrate holds in the plane, the transverse coefficient e₃₁,f, which is the charge on its faces for a stretch in the plane, is up to 1.17 C/m² in size, with the film's normal along (x, y, z) = (−0.35, 0.77, 0.54). With that normal, e₃₁,f is +1.17 C/m² for a stretch along (x, y, z) = (0.57, −0.28, 0.77), against +0.42 for one across that. Of the +1.17, −0.01 comes from the electrons with the atoms held, and +1.18 from the atoms' shifts. The harvesting figure e₃₁,f²/ε is up to 9.8 GPa, with the normal along (x, y, z) = (−0.35, 0.76, 0.54), where the film's relative permittivity is 15.6.", "In size, the largest longitudinal d is 6.9 pC/N, along (x, y, z) = (−0.14, 0.89, 0.43). The largest voltage coefficient g of a plate with electrodes on its faces, which is d over the free crystal's permittivity, both along its normal, is 47.3 mV m/N, along (x, y, z) = (−0.14, 0.89, 0.44). The largest shear coefficient of any cut is 13.7 pC/N in size, with the field along (x, y, z) = (0.36, 0.93, 0.00), and the shear in a plane that contains the field. The hydrostatic coefficient, which is the polarisation that an equal pressure on all sides gives, is 0.5 pC/N in size. For a field along the polar axis, in whichever sense gives the larger result, the least of the three principal strain coefficients is −1.1 pC/N.", "For comparison, the crystal was relaxed again and calculated wholly in PBEsol, with a U of 4.38 eV on Mo and 2.4 eV on V. Its volume there is 1.2% smaller. Its gap on the k-mesh is then 1.69 eV. That gives a largest longitudinal e of 0.99 C/m² and d of 7.6 pC/N. That relaxation, and any run in PBEsol with phonons or Berry phases, count in this record's times, but not in its values."]}, "run_times": {"this_property": ["Our DFT code, r²SCAN+U finite-difference Γ-point phonons with their ground state (20 atoms, 64 k-points, spin-polarised): 13 min on 16 vCPUs (Intel Xeon).", "Our DFT code, r²SCAN+U single point with Berry-phase polarisation, 26 runs (20 atoms, spin-polarised): from 27 s (6×6×6 k-mesh) to 3.9 min (7×7×7 k-mesh) on 16 vCPUs, summing to 54 min.", "Our DFT code, HSE06 single point (20 atoms, 25 k-points, spin-polarised): 2.0 min on 16 vCPUs (Intel Xeon).", "Our DFT code, HSE06 DFPT permittivity and Born charges with their ground state (20 atoms, 25 k-points, further k-points of its own for the field's response, spin-polarised): 5.0 min on 32 vCPUs (AMD EPYC).", "Our DFT code, PBEsol+U single point, 4 runs (20 atoms, spin-polarised): from 9 s (32 k-points, light settings) to 17 s (49 k-points) on 4 vCPUs (AMD EPYC), summing to 52 s.", "Our DFT code, PBEsol+U single point (20 atoms, 196 k-points, spin-polarised): 14 s on 16 vCPUs (AMD EPYC).", "Our DFT code, PBEsol+U search for the lowest filling of the orbitals, 2 runs (20 atoms, 16 k-points, spin-polarised, light settings): 6 to 50 s each on 4 vCPUs (AMD EPYC).", "Our DFT code, PBEsol+U relaxation (20 atoms, 49 k-points, spin-polarised, 6 steps): 17 s on 16 vCPUs (AMD EPYC).", "Our DFT code, PBEsol+U single point with band energies, 2 runs (20 atoms, 196 k-points, spin-polarised): 10 s (bands at 23 k-points) and 20 s (bands at 47 k-points) on 16 vCPUs (AMD EPYC).", "Our DFT code, PBEsol+U DFPT Γ-point phonons, permittivity and Born charges with their ground state (20 atoms, 64 k-points, further k-points of its own for the field's response, spin-polarised): 2.3 min on 16 vCPUs (Intel Xeon).", "Our DFT code, PBEsol+U single point with Berry-phase polarisation, 5 runs (20 atoms, 7×7×7 k-mesh, spin-polarised): 35 to 81 s each on 16 vCPUs (Intel Xeon), summing to 5.0 min.", "Together these used 23 vCPU-hours."]}}